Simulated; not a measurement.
{"formula": "Ca3AuGe3", "space_group": "C2/m", "property": "electric field gradients and quadrupole couplings", "method": {"name": "r²SCAN", "program": "dft", "known_error": "These runs use's own PAW data, which differ from the ground state's."}, "notes": ["The gradients are for atoms at rest. Vzz is the tensor's principal value of largest size. A coupling is the size of eQVzz/h, for the isotope's tabulated quadrupole moment Q (Stone, IAEA, INDC(NDS)-0833, 2021). A site's number counts its element's sites in the structure's order.", "Spin–orbit coupling is left out, which can move the gradients at and beside Au. In our tests it moved some heavy elements' by next to nothing, and Bi's in Bi₂Se₃ by over half."], "caution": "Some of these results are doubtful; see the notes after them.", "values": {"sites": {"Ca1": {"Vzz_1e21_V_per_m2": 0.46, "asymmetry": 0.08, "isotope": "43Ca", "quadrupole_coupling_size_MHz": 0.453, "highest_NQR_line_MHz": 0.097}, "Ca2": {"Vzz_1e21_V_per_m2": -0.89, "asymmetry": 0.03, "isotope": "43Ca", "quadrupole_coupling_size_MHz": 0.88, "highest_NQR_line_MHz": 0.189}, "Ca3": {"Vzz_1e21_V_per_m2": -0.69, "asymmetry": 0.24, "isotope": "43Ca", "quadrupole_coupling_size_MHz": 0.683, "highest_NQR_line_MHz": 0.145}, "Au": {"Vzz_1e21_V_per_m2": 30.2, "asymmetry": 0.13, "Vzz_axis": "at 90° to its shortest bond (to Ge)", "isotope": "197Au", "quadrupole_coupling_size_MHz": 399, "highest_NQR_line_MHz": 200}, "Ge1": {"Vzz_1e21_V_per_m2": 6.48, "asymmetry": 0.05, "isotope": "73Ge", "quadrupole_coupling_size_MHz": 30.7, "highest_NQR_line_MHz": 5.11}, "Ge2": {"Vzz_1e21_V_per_m2": 8.2, "asymmetry": 0.97, "isotope": "73Ge", "quadrupole_coupling_size_MHz": 38.9, "highest_NQR_line_MHz": 5.96}, "Ge3": {"Vzz_1e21_V_per_m2": 9.35, "asymmetry": 0.61, "isotope": "73Ge", "quadrupole_coupling_size_MHz": 44.3, "highest_NQR_line_MHz": 7.16}}}, "structure": {"cell": {"a": 10.723, "b": 4.492, "c": 14.444, "beta": 110.87}, "sites": [["Ca", "4i", 0.0501, 0, 0.3831], ["Ca", "4i", 0.0995, 0, 0.9225], ["Ca", "4i", 0.2464, 0, 0.2273], ["Au", "4i", 0.2404, 0, 0.6153], ["Ge", "4i", 0.3759, 0, 0.4592], ["Ge", "4i", 0.3912, 0, 0.9253], ["Ge", "4i", 0.4631, 0, 0.7738]], "relaxed_in": "r²SCAN", "starting_structure": "a calculated one from the Alexandria database"}, "ground_state": {"method": "r²SCAN", "program": "dft", "energy_above_hull_meV_per_atom": 0, "magnetic_order": "none"}, "notes_on_the_results": {"notes": ["By Löwdin's projections in the DFT code, Au's d orbitals hold 9.60 electrons, and dxy + dx²−y² − (dxz + dyz)/2 − dz² is −0.04, with z along the axis of Vzz. These counts move charge from anions to cations, so they compare only between sites with like neighbours, and to about 0.03 electron. A positive imbalance makes Vzz more positive, but uneven p orbitals, which aren't counted, often outweigh it.", "The gradient at Au is less sure than the known error says. Those of linear gold(I) were 11 to 38% too small, and those of square-planar gold(III) up to 1.9 mm/s off, most of all where the measured one is near zero.", "At Ca1, Ca2, Ca3, Ge1, Ge2 and Ge3, a coarser mesh of k-points may change the gradient by up to a quarter, or by 0.04 × 10²¹ V/m² where it is small.", "Where the asymmetry is near 1, Vzz's sign and axis say little."]}, "run_times": {"this_property": ["r²SCAN single point with electric field gradients (14 atoms, 720 k-points): 55 s on 16 vCPUs (Intel Xeon).", "r²SCAN single point with electric field gradients on a coarser k-mesh as a check (14 atoms, 288 k-points): 2.6 min on 4 vCPUs (Intel Xeon).", "r²SCAN single point (14 atoms, 288 k-points): 22 s on 16 vCPUs (AMD EPYC).", "Together these used 31 vCPU-minutes."]}}